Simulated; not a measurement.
{"formula": "SrAu2P4", "space_group": "Fddd", "property": "phonon spectrum", "method": {"name": "harmonic phonons by finite displacements in r²SCAN", "program": "The DFT code for the forces and phonopy 4.13 for the interpolation, with our own scripts for the force constants and sums", "known_error": "In our tests of r²SCAN on insulators without moments, the highest optical frequency at Γ, without any longitudinal shift, was typically 1.3% from the measured one (91 crystals) and the entropy at 298 K 1.2% (62), with nine in ten within about 6 and 4%, but one soft polar mode was 30% too low."}, "notes": ["The force constants are from frozen waves at 5 distinct wavevectors, on a superlattice that is at least 11 Å across.", "The LO–TO splitting is from Born charges and ε∞ found by perturbation theory with r²SCAN.", "The sums over the modes are given whether or not the crystal survives to each temperature, and leave out anharmonicity and thermal expansion.", "An instability between the calculated wavevectors could be missed, as could a weak one to a uniform strain.", "The Debye temperature is that of a Debye spectrum with the same mean frequency, and can lie far from the usual one, which rests on the sound waves.", "The dispersion's lines are in the reciprocal axes of the conventional cell, and run from Γ up to the wave that doubles the primitive cell. A point with * is interpolated, which is least sure for the lowest branches, and can make a real mode imaginary. At ζ = 0 the longitudinal modes have their shift for that direction.", "Wavevectors q are in the reciprocal axes of the conventional cell. After ≡ comes the shortest equivalent one.", "The values leave out spin–orbit coupling."], "caution": "The crystal's structure or ground state is in some doubt; see the notes after the results.", "values": {"has_imaginary_modes": false, "highest_frequency_cm-1": 453, "optical_frequencies_at_gamma_cm-1": [22, 30, 37, 53, 58, 63, 68, 71, 73, 77, 82, 85, 85, 97, 105, 126, 129, 136, 144, 150, 160, 254, 255, 314, 315, 315, 317, 329, 331, 335, 335, 411, 413, 420, 420, 446, 447, 451, 453], "frequencies_at_zone_boundary_cm-1": {"q = (0, 0, 1)": [13, 13, 19, 19, 40, 40, 47, 47, 68, 68, 72, 72, 79, 79, 93, 93, 104, 104, 128, 128, 144, 144, 154, 154, 254, 254, 315, 315, 316, 316, 332, 332, 334, 334, 412, 412, 420, 420, 447, 447, 452, 452], "q = (1/2, 1/2, 1/2)": [33, 41, 42, 46, 52, 52, 54, 55, 62, 66, 72, 74, 78, 80, 87, 87, 92, 94, 108, 119, 152, 153, 191, 214, 214, 220, 318, 319, 319, 320, 329, 329, 337, 340, 407, 419, 419, 427, 443, 444, 446, 452], "q = (1, 0, 0) ≡ (0, 1, 1)": [33, 33, 45, 45, 60, 60, 65, 65, 67, 67, 83, 83, 89, 89, 108, 108, 111, 111, 123, 123, 129, 129, 189, 189, 194, 194, 322, 322, 323, 323, 340, 340, 341, 341, 421, 421, 422, 422, 444, 444, 446, 446], "q = (0, 1, 0)": [39, 39, 40, 40, 62, 62, 63, 63, 67, 67, 82, 82, 89, 89, 107, 107, 111, 111, 122, 122, 130, 130, 188, 188, 196, 196, 323, 323, 323, 323, 340, 340, 341, 341, 420, 420, 422, 422, 444, 444, 446, 446]}, "dispersion_cm-1": {"(ζ, 0, 0)": {"ζ = 0": [0, 0, 0, 23, 30, 37, 53, 58, 63, 69, 71, 73, 77, 82, 85, 97, 100, 105, 126, 130, 137, 144, 150, 160, 254, 255, 315, 315, 317, 320, 329, 331, 335, 335, 411, 413, 420, 420, 446, 447, 451, 453], "ζ = 1/2*": [38, 41, 45, 51, 51, 57, 58, 64, 69, 72, 79, 80, 82, 82, 86, 95, 97, 102, 108, 124, 125, 129, 187, 193, 229, 229, 318, 319, 320, 324, 325, 328, 340, 342, 412, 413, 422, 422, 443, 445, 449, 450], "ζ = 1": [33, 33, 45, 45, 60, 60, 65, 65, 67, 67, 83, 83, 89, 89, 108, 108, 111, 111, 123, 123, 129, 129, 189, 189, 194, 194, 322, 322, 323, 323, 340, 340, 341, 341, 421, 421, 422, 422, 444, 444, 446, 446]}, "(0, ζ, 0)": {"ζ = 0": [0, 0, 0, 22, 30, 37, 53, 58, 63, 69, 73, 77, 82, 85, 85, 87, 97, 105, 126, 129, 136, 144, 152, 160, 254, 255, 314, 315, 317, 318, 329, 331, 335, 335, 411, 413, 420, 420, 446, 447, 451, 453], "ζ = 1/2*": [20, 36, 37, 47, 52, 56, 58, 66, 69, 72, 74, 82, 84, 86, 90, 94, 94, 100, 119, 120, 140, 153, 155, 166, 230, 234, 316, 319, 321, 324, 332, 335, 338, 341, 415, 415, 422, 422, 445, 447, 447, 449], "ζ = 1": [39, 39, 40, 40, 62, 62, 63, 63, 67, 67, 82, 82, 89, 89, 107, 107, 111, 111, 122, 122, 130, 130, 188, 188, 196, 196, 323, 323, 323, 323, 340, 340, 341, 341, 420, 420, 422, 422, 444, 444, 446, 446]}, "(0, 0, ζ)": {"ζ = 0": [0, 0, 0, 22, 30, 37, 53, 58, 63, 69, 71, 73, 77, 85, 85, 97, 104, 105, 126, 129, 136, 147, 150, 160, 254, 255, 314, 315, 315, 317, 329, 331, 335, 335, 411, 413, 420, 420, 446, 447, 451, 453], "ζ = 1/2*": [7, 10, 19, 22, 27, 40, 52, 53, 64, 70, 73, 74, 74, 83, 89, 96, 104, 105, 127, 129, 138, 149, 149, 158, 254, 255, 314, 315, 315, 317, 330, 332, 335, 335, 411, 413, 420, 420, 446, 447, 451, 453], "ζ = 1": [13, 13, 19, 19, 40, 40, 47, 47, 68, 68, 72, 72, 79, 79, 93, 93, 104, 104, 128, 128, 144, 144, 154, 154, 254, 254, 315, 315, 316, 316, 332, 332, 334, 334, 412, 412, 420, 420, 447, 447, 452, 452]}}, "density_of_states": {"bin_width_cm-1": 25, "percent_of_modes": [1, 10, 14, 15, 7, 4, 3, 3, 3, 2, 0, 0, 9, 10, 0, 0, 9, 9, 1]}, "mean_frequency_cm-1": 205, "mean_frequency_by_element_cm-1": {"Sr": 78, "Au": 84, "P": 298}, "debye_temperature_of_the_mean_frequency_K": 394, "widest_gap_cm-1": 59, "branch_groups": [{"branches": 26, "range_cm-1": [0, 255], "kinetic_energy_percent": {"Au": 44, "P": 33, "Sr": 23}}, {"branches": 8, "range_cm-1": [314, 348], "kinetic_energy_percent": {"P": 92}}, {"branches": 4, "range_cm-1": [407, 427], "kinetic_energy_percent": {"P": 99}}, {"branches": 4, "range_cm-1": [441, 453], "kinetic_energy_percent": {"P": 100}}], "zero_point_energy_meV_per_atom": 38.2, "vibrational_free_energy_meV_per_atom": {"50 K": 37, "100 K": 32, "200 K": 10, "298 K": -21, "600 K": -158, "1000 K": -397}, "vibrational_entropy_J_per_K_mol_atoms": {"50 K": 6.3, "100 K": 14.3, "200 K": 26.2, "298 K": 34.7, "600 K": 51.1, "1000 K": 63.6}, "isochoric_heat_capacity_J_per_K_mol_atoms": {"50 K": 9.0, "100 K": 14.2, "200 K": 20.0, "298 K": 22.3, "600 K": 24.2, "1000 K": 24.7}, "isochoric_specific_heat_at_298_K_J_per_g_K": 0.258, "mean_on_site_force_constant_N_per_m": {"Sr": 34, "Au": 132, "P": 191}, "rms_displacement_along_one_axis_at_298_K_Å": {"Sr": 0.147, "Au": 0.118, "P": 0.116}, "rms_displacement_along_one_axis_at_0_K_Å": {"Sr": 0.053, "Au": 0.038, "P": 0.052}, "rms_displacement_by_axis_at_298_K_Å": {"Sr": {"a": 0.134, "b": 0.161, "c": 0.145}, "Au": {"a": 0.118, "b": 0.109, "c": 0.127}, "P": {"a": 0.113, "b": 0.116, "c": 0.118}}}, "structure": {"origin_choice": 2, "cell": {"a": 6.182, "b": 9.184, "c": 21.999}, "sites": [["Sr", "8a", 0.125, 0.125, 0.125], ["Au", "16g", 0.125, 0.125, 0.2949], ["P", "32h", 0.0551, 0.014, 0.5476]], "relaxed_in": "r²SCAN", "starting_structure": "a calculated one, made by putting other elements into a structure from the Materials Project or the Crystallography Open Database and relaxing it with the learned potential PET-OMat"}, "ground_state": {"method": "r²SCAN", "program": "dft", "energy_above_hull_meV_per_atom": 22, "magnetic_order": "none"}, "notes_on_the_results": {"notes": ["The optical frequencies at Γ are without the shift of the longitudinal modes, which takes none above the highest.", "The zone's boundary is listed only where a wave doubles the cell. The softest mode there has 65% of its kinetic energy on Au, 21% on P and 14% on Sr, and moves the atoms mostly along b.", "The remaining notes are on the crystal's structure and ground state.", "In r²SCAN, a gap as narrow as this crystal's is often half the real one, or less."]}, "run_times": {"this_property": ["r²SCAN single point (14 atoms, 192 k-points): 30 s on 4 vCPUs (AMD EPYC).", "r²SCAN single point, 51 runs: from 13 s (14 atoms, 192 k-points) to 85 s (28 atoms, 96 k-points) on 16 vCPUs, summing to 39 min.", "r²SCAN DFPT permittivity and Born charges with their ground state (14 atoms, 135 k-points, further k-points of its own for the field's response): 78 s on 16 vCPUs (AMD EPYC).", "phonopy, phonon spectrum and thermal properties from given force constants (14 atoms): 4 s on 4 vCPUs (AMD EPYC).", "phonopy, phonon density of states from given force constants (14 atoms): 2 s on 4 vCPUs (AMD EPYC).", "phonopy, phonon dispersion from given force constants (14 atoms): 2 s on 4 vCPUs (AMD EPYC).", "Together these used 11 vCPU-hours."]}}